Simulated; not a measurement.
{"material": "amorphous B₀.₉Nb₀.₁O₁.₆ on GaN", "family": "amorphous insulators on GaN and silicon carbide", "design": {"channel": "GaN", "host": "B", "guest": "Nb", "share": 0.1, "nitrogen": 0}, "what": "one periodic stack of amorphous B₀.₉Nb₀.₁O₁.₆ and GaN(0001), with two interfaces", "formula": "Ga120Nb5B45H18N120O89", "method": "Quenched from the melt with the learned potential PET-MAD, and partly relaxed in r²SCAN with the channel's inner planes held. The barriers use this stack's line-up, HSE06 edges for the channel, and dielectric-dependent PBE0 edges for the vibrating glass. The channel is two mirrored halves, whose backs are capped with hydrogen and face each other across a gap.", "check_against_measurements": {"summary": "Barriers for holes were compared with 18 photoemission values from three groups, mostly of simple oxides on GaN. A change of insulator within one group's values was 0.63 eV off, against 1.03 eV for predicting no change, but among the metal oxides alone it was hardly better than predicting no change. Barriers for electrons failed the same check (1.6 eV off, no better than no change), and oxynitrides, the interface's own dipole and the other properties are unchecked.", "properties": {"barrier for holes": {"bar": "missed, with an error in a change of 0.63 eV, where 0.5 was allowed and predicting no change gives 1.03", "least_change_taken_as_resolved": "0.65 eV"}}, "failed": {"barrier for electrons": "an error in a change of 1.63 eV, against a bar of 0.50 and 1.60 for predicting no change"}}, "known_limit": "Against 12 measured cases on GaN and SiC, ten of this method's conduction edges were within about 0.8 eV, as often high as low. MgO's was about 3 eV too low, and that of an oxide of Al and Ti 1.5 eV too high. So a change in the barrier for electrons between insulators was no better than predicting none.", "caveats": ["By our own rule, a cell is partly crystallised if its cations' strongest Bragg peak is over half a perfect crystal's. Glassy ones have 0.15 to 0.4 of it, and some lie between.", "The hybrid's gaps of these glasses can miss those of real films by about 2 eV either way. Silica's is 9.9 eV against a measured 8.9 (Afanas'ev and Stesmans, 2000), and MgO's barriers on GaN are 2.3 eV for holes and 0.1 for electrons, against a measured 1.2 and 2.8 (Supardan and colleagues, 2019)."], "quench_ps": 13.8, "partly_crystallised": false, "strongest_bragg_peak_of_the_cations": 0.154, "barriers_ev": {"electrons": 3.925, "holes": 0.885}, "r2scan_gap_at_one_k_point_ev": 0.155, "largest_force_left_ev_angstrom": 1.154, "structure_from_learned_potential": {"lattice_angstrom": [[9.567, 5.524, 0.0], [-9.567, 5.524, 0.0], [0.0, 0.0, 49.022]], "sites_fractional": [["Ga", 0.0001, 0.4955, 0.5722], ["Ga", 0.1677, 0.8274, 0.5732], ["Ga", 0.9995, 0.0007, 0.5689], ["Ga", 0.17, 0.3361, 0.5676], ["Ga", 0.3289, 0.6707, 0.5723], ["Ga", 0.3364, 0.1675, 0.5718], ["Ga", 0.5031, 0.502, 0.5679], ["Ga", 0.6545, 0.8201, 0.573], ["Ga", 0.5013, 0.0076, 0.5727], ["Ga", 0.6699, 0.3325, 0.569], ["Ga", 0.8264, 0.6536, 0.5729], ["Ga", 0.8279, 0.1583, 0.5723], ["N", 0.1607, 0.6612, 0.5579], ["N", 0.3301, 0.9996, 0.5595], ["N", 0.1673, 0.1651, 0.5586], ["N", 0.3348, 0.505, 0.5581], ["N", 0.4986, 0.8384, 0.56], ["N", 0.5015, 0.3329, 0.558], ["N", 0.6698, 0.6658, 0.5578], ["N", 0.8273, 0.989, 0.5599], ["N", 0.6696, 0.1664, 0.5581], ["N", 0.8368, 0.4972, 0.558], ["N", 0.9969, 0.8292, 0.5623], ["N", 0.9971, 0.325, 0.5595], ["Ga", 0.1658, 0.6658, 0.519], ["Ga", 0.333, 0.9995, 0.5196], ["Ga", 0.1675, 0.1662, 0.5183], ["Ga", 0.3339, 0.5022, 0.5183], ["Ga", 0.4998, 0.8344, 0.5198], ["Ga", 0.5002, 0.3328, 0.5183], ["Ga", 0.6682, 0.6676, 0.5185], ["Ga", 0.8315, 0.9982, 0.5193], ["Ga", 0.6668, 0.166, 0.5187], ["Ga", 0.8345, 0.5001, 0.5188], ["Ga", 0.9999, 0.8314, 0.5199], ["Ga", 0.9983, 0.3325, 0.5191], ["N", 0.0, 0.5, 0.5063], ["N", 0.1667, 0.8333, 0.5063], ["N", 0.0, 0.0, 0.5063], ["N", 0.1667, 0.3333, 0.5063], ["N", 0.3333, 0.6667, 0.5063], ["N", 0.3333, 0.1667, 0.5063], ["N", 0.5, 0.5, 0.5063], ["N", 0.6667, 0.8333, 0.5063], ["N", 0.5, 0.0, 0.5063], ["N", 0.6667, 0.3333, 0.5063], ["N", 0.8333, 0.6667, 0.5063], ["N", 0.8333, 0.1667, 0.5063], ["Ga", 0.0, 0.5, 0.4664], ["Ga", 0.1667, 0.8333, 0.4664], ["Ga", 0.0, 0.0, 0.4664], ["Ga", 0.1667, 0.3333, 0.4664], ["Ga", 0.3333, 0.6667, 0.4664], ["Ga", 0.3333, 0.1667, 0.4664], ["Ga", 0.5, 0.5, 0.4664], ["Ga", 0.6667, 0.8333, 0.4664], ["Ga", 0.5, 0.0, 0.4664], ["Ga", 0.6667, 0.3333, 0.4664], ["Ga", 0.8333, 0.6667, 0.4664], ["Ga", 0.8333, 0.1667, 0.4664], ["N", 0.1667, 0.6667, 0.4533], ["N", 0.3333, 1.0, 0.4533], ["N", 0.1667, 0.1667, 0.4533], ["N", 0.3333, 0.5, 0.4533], ["N", 0.5, 0.8333, 0.4533], ["N", 0.5, 0.3333, 0.4533], ["N", 0.6667, 0.6667, 0.4533], ["N", 0.8333, 1.0, 0.4533], ["N", 0.6667, 0.1667, 0.4533], ["N", 0.8333, 0.5, 0.4533], ["N", 0.0, 0.8333, 0.4533], ["N", 1.0, 0.3333, 0.4533], ["Ga", 0.1667, 0.6667, 0.4134], ["Ga", 0.3333, 1.0, 0.4134], ["Ga", 0.1667, 0.1667, 0.4134], ["Ga", 0.3333, 0.5, 0.4134], ["Ga", 0.5, 0.8333, 0.4134], ["Ga", 0.5, 0.3333, 0.4134], ["Ga", 0.6667, 0.6667, 0.4134], ["Ga", 0.8333, 1.0, 0.4134], ["Ga", 0.6667, 0.1667, 0.4134], ["Ga", 0.8333, 0.5, 0.4134], ["Ga", 0.0, 0.8333, 0.4134], ["Ga", 1.0, 0.3333, 0.4134], ["N", 0.0, 0.5, 0.4003], ["N", 0.1667, 0.8333, 0.4003], ["N", 0.0, 0.0, 0.4003], ["N", 0.1667, 0.3333, 0.4003], ["N", 0.3333, 0.6667, 0.4003], ["N", 0.3333, 0.1667, 0.4003], ["N", 0.5, 0.5, 0.4003], ["N", 0.6667, 0.8333, 0.4003], ["N", 0.5, 0.0, 0.4003], ["N", 0.6667, 0.3333, 0.4003], ["N", 0.8333, 0.6667, 0.4003], ["N", 0.8333, 0.1667, 0.4003], ["Ga", 0.0, 0.5, 0.3604], ["Ga", 0.1667, 0.8333, 0.3604], ["Ga", 0.0, 0.0, 0.3604], ["Ga", 0.1667, 0.3333, 0.3604], ["Ga", 0.3333, 0.6667, 0.3604], ["Ga", 0.3333, 0.1667, 0.3604], ["Ga", 0.5, 0.5, 0.3604], ["Ga", 0.6667, 0.8333, 0.3604], ["Ga", 0.5, 0.0, 0.3604], ["Ga", 0.6667, 0.3333, 0.3604], ["Ga", 0.8333, 0.6667, 0.3604], ["Ga", 0.8333, 0.1667, 0.3604], ["N", 0.1667, 0.6667, 0.3474], ["N", 0.3333, 1.0, 0.3474], ["N", 0.1667, 0.1667, 0.3474], ["N", 0.3333, 0.5, 0.3474], ["N", 0.5, 0.8333, 0.3474], ["N", 0.5, 0.3333, 0.3474], ["N", 0.6667, 0.6667, 0.3474], ["N", 0.8333, 1.0, 0.3474], ["N", 0.6667, 0.1667, 0.3474], ["N", 0.8333, 0.5, 0.3474], ["N", 0.0, 0.8333, 0.3474], ["N", 1.0, 0.3333, 0.3474], ["H", 0.3333, 1.0, 0.3266], ["H", 0.1667, 0.1667, 0.3266], ["H", 0.3333, 0.5, 0.3266], ["H", 0.5, 0.8333, 0.3266], ["H", 0.6667, 0.6667, 0.3266], ["H", 0.6667, 0.1667, 0.3266], ["H", 0.8333, 0.5, 0.3266], ["H", 0.0, 0.8333, 0.3266], ["H", 1.0, 0.3333, 0.3266], ["Ga", 0.0043, 0.5028, 0.0021], ["Ga", 0.1643, 0.8345, 0.0005], ["Ga", 0.9983, 0.9978, 0.9997], ["Ga", 0.1686, 0.3374, 0.9989], ["Ga", 0.3387, 0.6721, 0.0007], ["Ga", 0.3359, 0.174, 0.9984], ["Ga", 0.5059, 0.5011, 0.0015], ["Ga", 0.6667, 0.8331, 0.9999], ["Ga", 0.4992, 0.9995, 0.999], ["Ga", 0.6687, 0.3324, 0.9999], ["Ga", 0.8359, 0.6729, 0.0012], ["Ga", 0.8323, 0.1623, 0.9983], ["N", 0.1714, 0.6687, 0.014], ["N", 0.3323, 0.0036, 0.0114], ["N", 0.1662, 0.1692, 0.0115], ["N", 0.338, 0.504, 0.0119], ["N", 0.5018, 0.8357, 0.0131], ["N", 0.5034, 0.334, 0.0138], ["N", 0.6692, 0.6682, 0.0149], ["N", 0.8324, 0.9975, 0.0131], ["N", 0.6667, 0.1647, 0.0121], ["N", 0.8364, 0.5034, 0.0116], ["N", 0.0016, 0.8337, 0.0143], ["N", 0.9981, 0.3323, 0.0124], ["Ga", 0.1677, 0.6673, 0.0536], ["Ga", 0.3335, 0.001, 0.0522], ["Ga", 0.1667, 0.1668, 0.0522], ["Ga", 0.334, 0.5005, 0.0527], ["Ga", 0.5008, 0.8339, 0.053], ["Ga", 0.5003, 0.3331, 0.0532], ["Ga", 0.6671, 0.6673, 0.0537], ["Ga", 0.8331, 0.9994, 0.0527], ["Ga", 0.667, 0.166, 0.0524], ["Ga", 0.8333, 0.5006, 0.0529], ["Ga", 0.0002, 0.8336, 0.0535], ["Ga", 0.9993, 0.3321, 0.0527], ["N", 0.0, 0.5, 0.066], ["N", 0.1667, 0.8333, 0.066], ["N", 0.0, 0.0, 0.066], ["N", 0.1667, 0.3333, 0.066], ["N", 0.3333, 0.6667, 0.066], ["N", 0.3333, 0.1667, 0.066], ["N", 0.5, 0.5, 0.066], ["N", 0.6667, 0.8333, 0.066], ["N", 0.5, 0.0, 0.066], ["N", 0.6667, 0.3333, 0.066], ["N", 0.8333, 0.6667, 0.066], ["N", 0.8333, 0.1667, 0.066], ["Ga", 0.0, 0.5, 0.106], ["Ga", 0.1667, 0.8333, 0.106], ["Ga", 0.0, 0.0, 0.106], ["Ga", 0.1667, 0.3333, 0.106], ["Ga", 0.3333, 0.6667, 0.106], ["Ga", 0.3333, 0.1667, 0.106], ["Ga", 0.5, 0.5, 0.106], ["Ga", 0.6667, 0.8333, 0.106], ["Ga", 0.5, 0.0, 0.106], ["Ga", 0.6667, 0.3333, 0.106], ["Ga", 0.8333, 0.6667, 0.106], ["Ga", 0.8333, 0.1667, 0.106], ["N", 0.1667, 0.6667, 0.119], ["N", 0.3333, 1.0, 0.119], ["N", 0.1667, 0.1667, 0.119], ["N", 0.3333, 0.5, 0.119], ["N", 0.5, 0.8333, 0.119], ["N", 0.5, 0.3333, 0.119], ["N", 0.6667, 0.6667, 0.119], ["N", 0.8333, 1.0, 0.119], ["N", 0.6667, 0.1667, 0.119], ["N", 0.8333, 0.5, 0.119], ["N", 0.0, 0.8333, 0.119], ["N", 1.0, 0.3333, 0.119], ["Ga", 0.1667, 0.6667, 0.1589], ["Ga", 0.3333, 1.0, 0.1589], ["Ga", 0.1667, 0.1667, 0.1589], ["Ga", 0.3333, 0.5, 0.1589], ["Ga", 0.5, 0.8333, 0.1589], ["Ga", 0.5, 0.3333, 0.1589], ["Ga", 0.6667, 0.6667, 0.1589], ["Ga", 0.8333, 1.0, 0.1589], ["Ga", 0.6667, 0.1667, 0.1589], ["Ga", 0.8333, 0.5, 0.1589], ["Ga", 0.0, 0.8333, 0.1589], ["Ga", 1.0, 0.3333, 0.1589], ["N", 0.0, 0.5, 0.172], ["N", 0.1667, 0.8333, 0.172], ["N", 0.0, 0.0, 0.172], ["N", 0.1667, 0.3333, 0.172], ["N", 0.3333, 0.6667, 0.172], ["N", 0.3333, 0.1667, 0.172], ["N", 0.5, 0.5, 0.172], ["N", 0.6667, 0.8333, 0.172], ["N", 0.5, 0.0, 0.172], ["N", 0.6667, 0.3333, 0.172], ["N", 0.8333, 0.6667, 0.172], ["N", 0.8333, 0.1667, 0.172], ["Ga", 0.0, 0.5, 0.2119], ["Ga", 0.1667, 0.8333, 0.2119], ["Ga", 0.0, 0.0, 0.2119], ["Ga", 0.1667, 0.3333, 0.2119], ["Ga", 0.3333, 0.6667, 0.2119], ["Ga", 0.3333, 0.1667, 0.2119], ["Ga", 0.5, 0.5, 0.2119], ["Ga", 0.6667, 0.8333, 0.2119], ["Ga", 0.5, 0.0, 0.2119], ["Ga", 0.6667, 0.3333, 0.2119], ["Ga", 0.8333, 0.6667, 0.2119], ["Ga", 0.8333, 0.1667, 0.2119], ["N", 0.1667, 0.6667, 0.225], ["N", 0.3333, 1.0, 0.225], ["N", 0.1667, 0.1667, 0.225], ["N", 0.3333, 0.5, 0.225], ["N", 0.5, 0.8333, 0.225], ["N", 0.5, 0.3333, 0.225], ["N", 0.6667, 0.6667, 0.225], ["N", 0.8333, 1.0, 0.225], ["N", 0.6667, 0.1667, 0.225], ["N", 0.8333, 0.5, 0.225], ["N", 0.0, 0.8333, 0.225], ["N", 1.0, 0.3333, 0.225], ["H", 0.3333, 1.0, 0.2458], ["H", 0.1667, 0.1667, 0.2458], ["H", 0.3333, 0.5, 0.2458], ["H", 0.5, 0.8333, 0.2458], ["H", 0.6667, 0.6667, 0.2458], ["H", 0.6667, 0.1667, 0.2458], ["H", 0.8333, 0.5, 0.2458], ["H", 0.0, 0.8333, 0.2458], ["H", 1.0, 0.3333, 0.2458], ["Nb", 0.5313, 0.33, 0.9411], ["B", 0.0911, 0.576, 0.7267], ["O", 0.7226, 0.1629, 0.8088], ["Nb", 0.8859, 0.964, 0.727], ["O", 0.7299, 0.9385, 0.7443], ["O", 0.3472, 0.2327, 0.6078], ["B", 0.9968, 0.4248, 0.6334], ["B", 0.377, 0.2872, 0.7511], ["O", 0.1152, 0.4723, 0.7358], ["O", 0.755, 0.5888, 0.8761], ["O", 0.1239, 0.7698, 0.9643], ["O", 0.896, 0.3173, 0.6908], ["O", 0.0426, 0.5658, 0.7004], ["Nb", 0.5644, 0.7885, 0.8414], ["B", 0.1652, 0.6764, 0.9607], ["O", 0.996, 0.9573, 0.9639], ["B", 0.5651, 0.1899, 0.6217], ["B", 0.4995, 0.2251, 0.8835], ["O", 0.4291, 0.1195, 0.866], ["O", 0.6191, 0.0571, 0.7633], ["O", 0.5422, 0.1998, 0.6485], ["B", 0.1013, 0.1833, 0.7502], ["B", 0.4094, 0.2487, 0.7031], ["O", 0.4466, 0.3398, 0.7748], ["O", 0.9155, 0.1042, 0.9195], ["O", 0.457, 0.3145, 0.7275], ["O", 0.3805, 0.0095, 0.7296], ["O", 0.3713, 0.8721, 0.9204], ["O", 0.8256, 0.1173, 0.9627], ["O", 0.4787, 0.9701, 0.9622], ["O", 0.7369, 0.5938, 0.6988], ["O", 0.2534, 0.9691, 0.8358], ["O", 0.7612, 0.5776, 0.607], ["O", 0.816, 0.9539, 0.6403], ["B", 0.9061, 0.8478, 0.9488], ["O", 0.9585, 0.315, 0.8373], ["B", 0.0805, 0.257, 0.6212], ["O", 0.3662, 0.6762, 0.6819], ["O", 0.7513, 0.3487, 0.7209], ["O", 0.8069, 0.7096, 0.9628], ["B", 0.5555, 0.3211, 0.6594], ["O", 0.0828, 0.5367, 0.8177], ["B", 0.776, 0.7192, 0.8707], ["O", 0.0077, 0.119, 0.6133], ["B", 0.8034, 0.8829, 0.6643], ["O", 0.9032, 0.8329, 0.869], ["O", 0.8576, 0.4902, 0.8048], ["Nb", 0.9579, 0.9958, 0.893], ["B", 0.9743, 0.4537, 0.6834], ["O", 0.6053, 0.4793, 0.9144], ["O", 0.0899, 0.8509, 0.7685], ["O", 0.4826, 0.3244, 0.6806], ["O", 0.3029, 0.676, 0.6085], ["O", 0.6582, 0.7309, 0.8663], ["B", 0.2695, 0.6144, 0.8653], ["O", 0.0766, 0.2792, 0.7649], ["O", 0.3699, 0.2344, 0.9624], ["B", 0.5047, 0.6209, 0.6208], ["B", 0.7472, 0.4125, 0.7444], ["B", 0.0619, 0.4488, 0.8394], ["O", 0.1173, 0.6911, 0.7416], ["O", 0.2958, 0.1184, 0.6995], ["B", 0.6768, 0.6511, 0.6834], ["O", 0.2735, 0.773, 0.6493], ["O", 0.365, 0.6627, 0.845], ["B", 0.3229, 0.8096, 0.8955], ["B", 0.6611, 0.0193, 0.7376], ["O", 0.6566, 0.3252, 0.6081], ["B", 0.2744, 0.0586, 0.815], ["B", 0.9756, 0.4831, 0.7992], ["B", 0.1118, 0.8119, 0.7435], ["O", 0.5714, 0.357, 0.8728], ["O", 0.2925, 0.8727, 0.8749], ["O", 0.6127, 0.3816, 0.8084], ["B", 0.3297, 0.7732, 0.6737], ["O", 0.4516, 0.5987, 0.6457], ["B", 0.8606, 0.0562, 0.6223], ["O", 0.7827, 0.0955, 0.6079], ["B", 0.0727, 0.4069, 0.9527], ["B", 0.2685, 0.01, 0.7168], ["B", 0.2545, 0.7531, 0.6219], ["B", 0.4292, 0.9367, 0.7147], ["B", 0.394, 0.8609, 0.947], ["O", 0.4587, 0.4826, 0.6069], ["O", 0.2393, 0.2108, 0.7484], ["O", 0.6216, 0.7627, 0.9643], ["O", 0.1366, 0.9027, 0.7214], ["B", 0.3256, 0.9893, 0.86], ["O", 0.6684, 0.3293, 0.9622], ["O", 0.2116, 0.3466, 0.6087], ["O", 0.7907, 0.5527, 0.7438], ["O", 0.1439, 0.4973, 0.8621], ["O", 0.3091, 0.7185, 0.9598], ["B", 0.3409, 0.3483, 0.6103], ["O", 0.5448, 0.6234, 0.6896], ["O", 0.8582, 0.7788, 0.7297], ["B", 0.0641, 0.3918, 0.7594], ["O", 0.5658, 0.5233, 0.9643], ["O", 0.4049, 0.1682, 0.8097], ["B", 0.0903, 0.9703, 0.7769], ["O", 0.9866, 0.488, 0.6559], ["O", 0.7461, 0.7418, 0.6619], ["O", 0.9641, 0.324, 0.9373], ["O", 0.3499, 0.8755, 0.6914], ["O", 0.9759, 0.4608, 0.6084], ["O", 0.0243, 0.3136, 0.6368], ["O", 0.1707, 0.3819, 0.9628], ["O", 0.1367, 0.0844, 0.8893], ["B", 0.4554, 0.6369, 0.6726], ["O", 0.018, 0.0228, 0.7623], ["Nb", 0.7871, 0.1555, 0.8511], ["B", 0.6951, 0.4593, 0.621], ["O", 0.1651, 0.0407, 0.7988], ["O", 0.8913, 0.8443, 0.9223], ["B", 0.4826, 0.2948, 0.7976], ["O", 0.5876, 0.7349, 0.6066], ["O", 0.3011, 0.6787, 0.8909], ["O", 0.7089, 0.3461, 0.7686], ["O", 0.5453, 0.9338, 0.7202], ["O", 0.9832, 0.426, 0.7752], ["O", 0.8417, 0.9494, 0.6884], ["B", 0.8033, 0.2647, 0.7126], ["B", 0.9008, 0.1763, 0.9396], ["B", 0.7283, 0.4097, 0.7942], ["O", 0.4941, 0.2078, 0.9117], ["O", 0.7393, 0.2311, 0.8764], ["O", 0.6415, 0.4474, 0.6464], ["O", 0.1874, 0.8137, 0.6092], ["O", 0.0687, 0.5327, 0.9623], ["O", 0.0319, 0.1482, 0.7237], ["B", 0.6601, 0.6655, 0.9615], ["O", 0.6128, 0.7807, 0.8084], ["O", 0.7671, 0.1383, 0.7221], ["B", 0.6446, 0.477, 0.8877], ["B", 0.7939, 0.6398, 0.7242], ["B", 0.6732, 0.1103, 0.7863], ["O", 0.6077, 0.9724, 0.8473], ["O", 0.8794, 0.0671, 0.8653], ["O", 0.5074, 0.0729, 0.6073]]}, "structure_after_r2scan": {"lattice_angstrom": [[9.567, 5.524, 0.0], [-9.567, 5.524, 0.0], [0.0, 0.0, 49.022]], "sites_fractional": [["Ga", 0.9991, 0.4951, 0.572], ["Ga", 0.1658, 0.8277, 0.573], ["Ga", 0.9988, 0.002, 0.5697], ["Ga", 0.1694, 0.3366, 0.5685], ["Ga", 0.3278, 0.6716, 0.5732], ["Ga", 0.3363, 0.1676, 0.5728], ["Ga", 0.5031, 0.5024, 0.569], ["Ga", 0.654, 0.8214, 0.5742], ["Ga", 0.5014, 0.0103, 0.5739], ["Ga", 0.6696, 0.3335, 0.5699], ["Ga", 0.8271, 0.6553, 0.5733], ["Ga", 0.828, 0.159, 0.5739], ["N", 0.1603, 0.661, 0.5579], ["N", 0.3301, 0.0004, 0.5597], ["N", 0.1674, 0.166, 0.5591], ["N", 0.3348, 0.5059, 0.5586], ["N", 0.4981, 0.8398, 0.5606], ["N", 0.5011, 0.3334, 0.5583], ["N", 0.6687, 0.6662, 0.5583], ["N", 0.8266, 0.9898, 0.5603], ["N", 0.6703, 0.1678, 0.5587], ["N", 0.8357, 0.4977, 0.5581], ["N", 0.996, 0.8305, 0.5619], ["N", 0.997, 0.3239, 0.5592], ["Ga", 0.1658, 0.6656, 0.5191], ["Ga", 0.3334, 1.0, 0.5199], ["Ga", 0.1675, 0.1664, 0.5187], ["Ga", 0.3338, 0.5023, 0.5188], ["Ga", 0.4998, 0.8349, 0.5203], ["Ga", 0.5002, 0.333, 0.5188], ["Ga", 0.6679, 0.6677, 0.519], ["Ga", 0.8312, 0.9983, 0.5198], ["Ga", 0.6671, 0.1662, 0.5193], ["Ga", 0.8341, 0.5001, 0.5189], ["Ga", 0.9995, 0.8318, 0.5201], ["Ga", 0.9983, 0.3319, 0.5193], ["N", 0.0, 0.5, 0.5063], ["N", 0.1667, 0.8333, 0.5063], ["N", 0.0, 0.0, 0.5063], ["N", 0.1667, 0.3333, 0.5063], ["N", 0.3333, 0.6667, 0.5063], ["N", 0.3333, 0.1667, 0.5063], ["N", 0.5, 0.5, 0.5063], ["N", 0.6667, 0.8333, 0.5063], ["N", 0.5, 0.0, 0.5063], ["N", 0.6667, 0.3333, 0.5063], ["N", 0.8333, 0.6667, 0.5063], ["N", 0.8333, 0.1667, 0.5063], ["Ga", 0.0, 0.5, 0.4664], ["Ga", 0.1667, 0.8333, 0.4664], ["Ga", 0.0, 0.0, 0.4664], ["Ga", 0.1667, 0.3333, 0.4664], ["Ga", 0.3333, 0.6667, 0.4664], ["Ga", 0.3333, 0.1667, 0.4664], ["Ga", 0.5, 0.5, 0.4664], ["Ga", 0.6667, 0.8333, 0.4664], ["Ga", 0.5, 0.0, 0.4664], ["Ga", 0.6667, 0.3333, 0.4664], ["Ga", 0.8333, 0.6667, 0.4664], ["Ga", 0.8333, 0.1667, 0.4664], ["N", 0.1667, 0.6667, 0.4533], ["N", 0.3333, 1.0, 0.4533], ["N", 0.1667, 0.1667, 0.4533], ["N", 0.3333, 0.5, 0.4533], ["N", 0.5, 0.8333, 0.4533], ["N", 0.5, 0.3333, 0.4533], ["N", 0.6667, 0.6667, 0.4533], ["N", 0.8333, 1.0, 0.4533], ["N", 0.6667, 0.1667, 0.4533], ["N", 0.8333, 0.5, 0.4533], ["N", 0.0, 0.8333, 0.4533], ["N", 1.0, 0.3333, 0.4533], ["Ga", 0.1667, 0.6667, 0.4134], ["Ga", 0.3333, 1.0, 0.4134], ["Ga", 0.1667, 0.1667, 0.4134], ["Ga", 0.3333, 0.5, 0.4134], ["Ga", 0.5, 0.8333, 0.4134], ["Ga", 0.5, 0.3333, 0.4134], ["Ga", 0.6667, 0.6667, 0.4134], ["Ga", 0.8333, 1.0, 0.4134], ["Ga", 0.6667, 0.1667, 0.4134], ["Ga", 0.8333, 0.5, 0.4134], ["Ga", 0.0, 0.8333, 0.4134], ["Ga", 1.0, 0.3333, 0.4134], ["N", 0.0, 0.5, 0.4003], ["N", 0.1667, 0.8333, 0.4003], ["N", 0.0, 0.0, 0.4003], ["N", 0.1667, 0.3333, 0.4003], ["N", 0.3333, 0.6667, 0.4003], ["N", 0.3333, 0.1667, 0.4003], ["N", 0.5, 0.5, 0.4003], ["N", 0.6667, 0.8333, 0.4003], ["N", 0.5, 0.0, 0.4003], ["N", 0.6667, 0.3333, 0.4003], ["N", 0.8333, 0.6667, 0.4003], ["N", 0.8333, 0.1667, 0.4003], ["Ga", 0.0, 0.5, 0.3604], ["Ga", 0.1667, 0.8333, 0.3604], ["Ga", 0.0, 0.0, 0.3604], ["Ga", 0.1667, 0.3333, 0.3604], ["Ga", 0.3333, 0.6667, 0.3604], ["Ga", 0.3333, 0.1667, 0.3604], ["Ga", 0.5, 0.5, 0.3604], ["Ga", 0.6667, 0.8333, 0.3604], ["Ga", 0.5, 0.0, 0.3604], ["Ga", 0.6667, 0.3333, 0.3604], ["Ga", 0.8333, 0.6667, 0.3604], ["Ga", 0.8333, 0.1667, 0.3604], ["N", 0.1667, 0.6667, 0.3474], ["N", 0.3333, 1.0, 0.3474], ["N", 0.1667, 0.1667, 0.3474], ["N", 0.3333, 0.5, 0.3474], ["N", 0.5, 0.8333, 0.3474], ["N", 0.5, 0.3333, 0.3474], ["N", 0.6667, 0.6667, 0.3474], ["N", 0.8333, 1.0, 0.3474], ["N", 0.6667, 0.1667, 0.3474], ["N", 0.8333, 0.5, 0.3474], ["N", 0.0, 0.8333, 0.3474], ["N", 1.0, 0.3333, 0.3474], ["H", 0.3333, 1.0, 0.3266], ["H", 0.1667, 0.1667, 0.3266], ["H", 0.3333, 0.5, 0.3266], ["H", 0.5, 0.8333, 0.3266], ["H", 0.6667, 0.6667, 0.3266], ["H", 0.6667, 0.1667, 0.3266], ["H", 0.8333, 0.5, 0.3266], ["H", 0.0, 0.8333, 0.3266], ["H", 1.0, 0.3333, 0.3266], ["Ga", 0.0035, 0.5022, 0.0019], ["Ga", 0.1636, 0.8337, 0.0006], ["Ga", 0.9983, 0.998, 0.9999], ["Ga", 0.1681, 0.3369, 0.999], ["Ga", 0.3387, 0.6721, 0.0003], ["Ga", 0.3364, 0.1735, 0.9981], ["Ga", 0.5056, 0.5008, 0.0012], ["Ga", 0.6661, 0.8329, 0.0002], ["Ga", 0.4992, 0.9994, 0.9997], ["Ga", 0.6686, 0.334, 0.0003], ["Ga", 0.8354, 0.6726, 0.0013], ["Ga", 0.8317, 0.1625, 0.9986], ["N", 0.1709, 0.6678, 0.0142], ["N", 0.3316, 0.0028, 0.0118], ["N", 0.1667, 0.1692, 0.0116], ["N", 0.3376, 0.5038, 0.012], ["N", 0.5014, 0.8348, 0.0136], ["N", 0.5028, 0.3344, 0.014], ["N", 0.669, 0.6679, 0.0152], ["N", 0.8324, 0.9977, 0.0134], ["N", 0.6665, 0.1654, 0.0125], ["N", 0.8373, 0.5044, 0.0123], ["N", 0.0015, 0.8335, 0.0144], ["N", 0.9979, 0.3326, 0.0127], ["Ga", 0.1676, 0.6672, 0.0534], ["Ga", 0.3332, 0.001, 0.0521], ["Ga", 0.1669, 0.1669, 0.0519], ["Ga", 0.3341, 0.5007, 0.0524], ["Ga", 0.5005, 0.8336, 0.053], ["Ga", 0.5001, 0.3332, 0.053], ["Ga", 0.6669, 0.6671, 0.0537], ["Ga", 0.833, 0.9993, 0.0527], ["Ga", 0.6669, 0.1661, 0.0523], ["Ga", 0.8336, 0.5009, 0.0528], ["Ga", 0.0001, 0.8334, 0.0534], ["Ga", 0.9992, 0.3322, 0.0526], ["N", 0.0, 0.5, 0.066], ["N", 0.1667, 0.8333, 0.066], ["N", 0.0, 0.0, 0.066], ["N", 0.1667, 0.3333, 0.066], ["N", 0.3333, 0.6667, 0.066], ["N", 0.3333, 0.1667, 0.066], ["N", 0.5, 0.5, 0.066], ["N", 0.6667, 0.8333, 0.066], ["N", 0.5, 0.0, 0.066], ["N", 0.6667, 0.3333, 0.066], ["N", 0.8333, 0.6667, 0.066], ["N", 0.8333, 0.1667, 0.066], ["Ga", 0.0, 0.5, 0.106], ["Ga", 0.1667, 0.8333, 0.106], ["Ga", 0.0, 0.0, 0.106], ["Ga", 0.1667, 0.3333, 0.106], ["Ga", 0.3333, 0.6667, 0.106], ["Ga", 0.3333, 0.1667, 0.106], ["Ga", 0.5, 0.5, 0.106], ["Ga", 0.6667, 0.8333, 0.106], ["Ga", 0.5, 0.0, 0.106], ["Ga", 0.6667, 0.3333, 0.106], ["Ga", 0.8333, 0.6667, 0.106], ["Ga", 0.8333, 0.1667, 0.106], ["N", 0.1667, 0.6667, 0.119], ["N", 0.3333, 1.0, 0.119], ["N", 0.1667, 0.1667, 0.119], ["N", 0.3333, 0.5, 0.119], ["N", 0.5, 0.8333, 0.119], ["N", 0.5, 0.3333, 0.119], ["N", 0.6667, 0.6667, 0.119], ["N", 0.8333, 1.0, 0.119], ["N", 0.6667, 0.1667, 0.119], ["N", 0.8333, 0.5, 0.119], ["N", 0.0, 0.8333, 0.119], ["N", 1.0, 0.3333, 0.119], ["Ga", 0.1667, 0.6667, 0.1589], ["Ga", 0.3333, 1.0, 0.1589], ["Ga", 0.1667, 0.1667, 0.1589], ["Ga", 0.3333, 0.5, 0.1589], ["Ga", 0.5, 0.8333, 0.1589], ["Ga", 0.5, 0.3333, 0.1589], ["Ga", 0.6667, 0.6667, 0.1589], ["Ga", 0.8333, 1.0, 0.1589], ["Ga", 0.6667, 0.1667, 0.1589], ["Ga", 0.8333, 0.5, 0.1589], ["Ga", 0.0, 0.8333, 0.1589], ["Ga", 1.0, 0.3333, 0.1589], ["N", 0.0, 0.5, 0.172], ["N", 0.1667, 0.8333, 0.172], ["N", 0.0, 0.0, 0.172], ["N", 0.1667, 0.3333, 0.172], ["N", 0.3333, 0.6667, 0.172], ["N", 0.3333, 0.1667, 0.172], ["N", 0.5, 0.5, 0.172], ["N", 0.6667, 0.8333, 0.172], ["N", 0.5, 0.0, 0.172], ["N", 0.6667, 0.3333, 0.172], ["N", 0.8333, 0.6667, 0.172], ["N", 0.8333, 0.1667, 0.172], ["Ga", 0.0, 0.5, 0.2119], ["Ga", 0.1667, 0.8333, 0.2119], ["Ga", 0.0, 0.0, 0.2119], ["Ga", 0.1667, 0.3333, 0.2119], ["Ga", 0.3333, 0.6667, 0.2119], ["Ga", 0.3333, 0.1667, 0.2119], ["Ga", 0.5, 0.5, 0.2119], ["Ga", 0.6667, 0.8333, 0.2119], ["Ga", 0.5, 0.0, 0.2119], ["Ga", 0.6667, 0.3333, 0.2119], ["Ga", 0.8333, 0.6667, 0.2119], ["Ga", 0.8333, 0.1667, 0.2119], ["N", 0.1667, 0.6667, 0.225], ["N", 0.3333, 1.0, 0.225], ["N", 0.1667, 0.1667, 0.225], ["N", 0.3333, 0.5, 0.225], ["N", 0.5, 0.8333, 0.225], ["N", 0.5, 0.3333, 0.225], ["N", 0.6667, 0.6667, 0.225], ["N", 0.8333, 1.0, 0.225], ["N", 0.6667, 0.1667, 0.225], ["N", 0.8333, 0.5, 0.225], ["N", 0.0, 0.8333, 0.225], ["N", 1.0, 0.3333, 0.225], ["H", 0.3333, 1.0, 0.2458], ["H", 0.1667, 0.1667, 0.2458], ["H", 0.3333, 0.5, 0.2458], ["H", 0.5, 0.8333, 0.2458], ["H", 0.6667, 0.6667, 0.2458], ["H", 0.6667, 0.1667, 0.2458], ["H", 0.8333, 0.5, 0.2458], ["H", 0.0, 0.8333, 0.2458], ["H", 1.0, 0.3333, 0.2458], ["Nb", 0.5352, 0.3212, 0.9407], ["B", 0.089, 0.6309, 0.7224], ["O", 0.7306, 0.1559, 0.8085], ["Nb", 0.9405, 0.0144, 0.732], ["O", 0.771, 0.9964, 0.7376], ["O", 0.3469, 0.2351, 0.6084], ["B", 0.0022, 0.43, 0.6328], ["B", 0.3996, 0.3209, 0.7546], ["O", 0.1168, 0.5333, 0.7333], ["O", 0.7368, 0.579, 0.8753], ["O", 0.1217, 0.7659, 0.9649], ["O", 0.8898, 0.3635, 0.6883], ["O", 0.0491, 0.6147, 0.6954], ["Nb", 0.5231, 0.7549, 0.8383], ["B", 0.1628, 0.673, 0.9606], ["O", 0.9945, 0.9561, 0.9644], ["B", 0.5669, 0.2002, 0.6227], ["B", 0.5469, 0.1954, 0.8855], ["O", 0.4153, 0.1027, 0.8732], ["O", 0.6347, 0.0721, 0.7615], ["O", 0.5523, 0.2115, 0.6498], ["B", 0.1524, 0.302, 0.7468], ["B", 0.465, 0.2855, 0.7087], ["O", 0.4213, 0.3067, 0.7808], ["O", 0.8932, 0.094, 0.9185], ["O", 0.4964, 0.3385, 0.7344], ["O", 0.389, 0.0255, 0.7292], ["O", 0.3704, 0.8695, 0.9217], ["O", 0.8265, 0.118, 0.9633], ["O", 0.4801, 0.9656, 0.9634], ["O", 0.7161, 0.6315, 0.7112], ["O", 0.2319, 0.9659, 0.8426], ["O", 0.7718, 0.5879, 0.6079], ["O", 0.8215, 0.9804, 0.647], ["B", 0.9033, 0.846, 0.9494], ["O", 0.8996, 0.3135, 0.8495], ["B", 0.0805, 0.2599, 0.6227], ["O", 0.3578, 0.6846, 0.6805], ["O", 0.8114, 0.4231, 0.7267], ["O", 0.8062, 0.7093, 0.9637], ["B", 0.5978, 0.3372, 0.6633], ["O", 0.0661, 0.5021, 0.8226], ["B", 0.7507, 0.704, 0.8684], ["O", 0.0066, 0.1221, 0.6152], ["B", 0.8273, 0.9199, 0.6722], ["O", 0.8766, 0.8231, 0.869], ["O", 0.8531, 0.4884, 0.8109], ["Nb", 0.9374, 0.9815, 0.8933], ["B", 0.9817, 0.4958, 0.6804], ["O", 0.5912, 0.4617, 0.9133], ["O", 0.1209, 0.894, 0.7714], ["O", 0.5652, 0.3494, 0.6888], ["O", 0.3003, 0.68, 0.6092], ["O", 0.6331, 0.7105, 0.8611], ["B", 0.243, 0.593, 0.8706], ["O", 0.1213, 0.3773, 0.765], ["O", 0.3707, 0.2262, 0.9625], ["B", 0.505, 0.6241, 0.6219], ["B", 0.7713, 0.456, 0.7505], ["B", 0.0234, 0.4323, 0.8472], ["O", 0.1101, 0.7439, 0.7365], ["O", 0.3381, 0.1713, 0.7023], ["B", 0.6576, 0.6776, 0.6931], ["O", 0.2836, 0.7997, 0.6483], ["O", 0.3323, 0.6299, 0.8493], ["B", 0.3137, 0.7962, 0.8979], ["B", 0.6765, 0.0536, 0.7334], ["O", 0.6579, 0.3345, 0.6087], ["B", 0.2635, 0.0581, 0.822], ["B", 0.978, 0.4999, 0.8033], ["B", 0.1169, 0.8642, 0.7445], ["O", 0.6035, 0.3354, 0.8749], ["O", 0.2803, 0.8518, 0.8768], ["O", 0.6072, 0.3661, 0.8123], ["B", 0.3329, 0.7902, 0.673], ["O", 0.4504, 0.6, 0.6465], ["B", 0.86, 0.0615, 0.6255], ["O", 0.7802, 0.0924, 0.6091], ["B", 0.0691, 0.4028, 0.9523], ["B", 0.2913, 0.0554, 0.7185], ["B", 0.2528, 0.7607, 0.622], ["B", 0.4376, 0.9547, 0.7137], ["B", 0.3946, 0.8582, 0.948], ["O", 0.4602, 0.485, 0.6078], ["O", 0.2795, 0.3124, 0.7459], ["O", 0.6222, 0.7636, 0.9649], ["O", 0.1539, 0.9764, 0.7254], ["B", 0.3144, 0.9791, 0.8651], ["O", 0.6793, 0.3412, 0.9635], ["O", 0.2112, 0.3486, 0.6095], ["O", 0.7928, 0.5886, 0.7531], ["O", 0.109, 0.4849, 0.8695], ["O", 0.3075, 0.7159, 0.9609], ["B", 0.3411, 0.3507, 0.6111], ["O", 0.5142, 0.6075, 0.6921], ["O", 0.8942, 0.8185, 0.736], ["B", 0.0869, 0.4766, 0.7591], ["O", 0.5647, 0.5238, 0.9647], ["O", 0.4013, 0.1546, 0.817], ["B", 0.0991, 0.9974, 0.7824], ["O", 0.0078, 0.516, 0.6525], ["O", 0.7237, 0.783, 0.6741], ["O", 0.9613, 0.3202, 0.9368], ["O", 0.355, 0.8908, 0.6911], ["O", 0.9656, 0.4419, 0.607], ["O", 0.0292, 0.3205, 0.6386], ["O", 0.1665, 0.3789, 0.9631], ["O", 0.1149, 0.0728, 0.8901], ["B", 0.4429, 0.6363, 0.6732], ["O", 0.0199, 0.0398, 0.7683], ["Nb", 0.7414, 0.1267, 0.8519], ["B", 0.7111, 0.4699, 0.6223], ["O", 0.1589, 0.0561, 0.8064], ["O", 0.8827, 0.8396, 0.923], ["B", 0.4754, 0.2754, 0.8029], ["O", 0.59, 0.7387, 0.6079], ["O", 0.2871, 0.662, 0.8957], ["O", 0.721, 0.3657, 0.7718], ["O", 0.5556, 0.9529, 0.7185], ["O", 0.0148, 0.5142, 0.7762], ["O", 0.9216, 0.9938, 0.6911], ["B", 0.8143, 0.3176, 0.7129], ["B", 0.8918, 0.1718, 0.9389], ["B", 0.7277, 0.4113, 0.7985], ["O", 0.5262, 0.1962, 0.9162], ["O", 0.6533, 0.1552, 0.881], ["O", 0.6806, 0.4614, 0.6491], ["O", 0.1767, 0.8108, 0.6088], ["O", 0.0662, 0.5294, 0.9623], ["O", 0.0548, 0.2137, 0.7284], ["B", 0.658, 0.6644, 0.9617], ["O", 0.5485, 0.728, 0.8048], ["O", 0.7489, 0.1823, 0.7185], ["B", 0.6411, 0.4567, 0.8872], ["B", 0.8025, 0.6807, 0.7335], ["B", 0.6846, 0.1135, 0.7851], ["O", 0.5771, 0.9454, 0.842], ["O", 0.8405, 0.0526, 0.8643], ["O", 0.5052, 0.0841, 0.6077]]}, "definitions": "The barrier for holes is the channel's valence edge less the insulator's, and that for electrons is the insulator's conduction edge less the channel's. By our own rule, the glass's valence edge passes over one filled level for every 20 anions, which in oxides usually puts it 0.2 to 0.7 eV under the highest, and with nitrogen can put it further. Its conduction edge passes over up to as many empty levels that are spread over fewer than ten atoms.", "run_times": ["r²SCAN and HSE06 on the channel's crystal (4 atoms): 11 s on 16 vCPUs (Intel Xeon).", "melt, quench and vibrations of the glass with PET-MAD, 6 runs (130 atoms): 2,353 to 3,696 s each on 4 vCPUs (AMD EPYC).", "r²SCAN relaxation of the glass in the DFT code, 6 runs (130 atoms): 389 to 1,082 s each on 16 vCPUs (AMD EPYC, Intel Xeon).", "levels of the glass in the DFT code, once with HSE06 and twice with dielectric-dependent PBE0, 6 runs (130 atoms): 243 to 851 s each on 16 vCPUs (AMD EPYC, Intel Xeon).", "melt and quench of the insulator on the channel with PET-MAD, 10 runs (307 atoms): 897 to 2,189 s each on 16 vCPUs (AMD EPYC, Intel Xeon).", "r²SCAN relaxation of the stack in the DFT code, 10 runs (397 atoms): 556 to 1,227 s each on 16 vCPUs (AMD EPYC, Intel Xeon)."]}